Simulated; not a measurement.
{"formula": "Fe2Al", "space_group": "C2/m", "property": "optical response and colour of a metal", "method": {"name": "r²SCAN", "program": "dft", "known_error": "In our tests on 21 metals, its reflectance near 633 nm missed the measured one by 4 percentage points in the median, but by 19 to 28 in copper, TiN and AuAl₂, and in an earlier test by 38 in VN."}, "notes": ["The spectrum is that of independent particles, without local fields or spin–orbit coupling. The free electrons' damping isn't calculated, but taken as 0.1 eV. The transitions between bands are smeared by 0.1 eV, and their lifetimes, which would smooth peaks and dips, are left out.", "A reflectance is a flat surface's at normal incidence, and the colour is that of its mirror reflection in daylight. They and ε are means over polarisations. The film is free-standing and has that mean ε, and the sunlight is AM1.5G. The sphere is far smaller than the wavelength, and a value for a range is a mean over photon energy.", "These are the figures of the magnetic order that is given, and can change much with that order. The plasma energy and colour can be far off if the moments are false.", "The lowest plasmon is taken as the first energy at which ε₁ rises through zero with an ε₂ under 2, or under 5 if that zero is sharp. The strongest peak of energy loss can lie far higher. Over 8 eV ε₁ often grazes zero, so the plasmon can be many eV wide, and another zero could have counted. Its energy hasn't been tested against measurement.", "The remaining notes are on the crystal's structure and ground state.", "r²SCAN puts the magnetic metals Cr, Fe and Co too low in energy beside many of their compounds, so one that has been made can seem unstable, most of all where that element is among its competing phases.", "r²SCAN can give a metal moments that are too large, or that the real one lacks, and can choose the wrong order."], "values": {"unscreened_plasma_energy_of_free_electrons_eV": 5.39, "least_unscreened_plasma_energy_over_polarisations_eV": 4.89, "polarisation_of_plasmon_and_onset": "in the direction in which the crystal conducts best", "lowest_plasmon_eV": 17.49, "interband_onset_eV": null, "reflectance_percent": {"450 nm": 47, "550 nm": 50, "633 nm": 55, "650 nm": 57}, "permittivity_at_633_nm": {"ε1": -4.1, "ε2": 15}, "interband_ε2": {"0.5 eV": 72, "0.75 eV": 42, "1 eV": 30, "1.25 eV": 23, "1.5 eV": 18, "2 eV": 15, "3 eV": 13, "5 eV": 6.8}, "plasmonic_quality_−ε1/ε2_at_633_nm": 0.27, "colour_CIELAB": {"L*": 77, "a*": 2, "b*": 4, "C*": 4}, "sunlight_absorbed_by_an_opaque_piece_percent": 38, "daylight_through_a_10_nm_film_percent": 30, "width_of_hyperbolic_range_eV": 0.0, "absorption_of_a_small_sphere_in_water_um2_per_um3": {"400 to 700 nm": 18, "700 to 1350 nm": 5.8}, "mean_interband_ε2_from_800_to_2500_nm": 34}, "structure": {"cell": {"a": 9.232, "b": 3.084, "c": 5.557, "beta": 108.35}, "sites": [["Fe", "4i", 0.0089, 0, 0.243], ["Fe", "4i", 0.338, 0, 0.9267], ["Al", "4i", 0.3386, 0, 0.4011]], "relaxed_in": "r²SCAN", "starting_structure": "a calculated one from the Alexandria database"}, "ground_state": {"method": "r²SCAN", "program": "dft", "energy_above_hull_meV_per_atom": 52, "magnetic_order": "ferromagnetic"}, "notes_on_the_results": {"notes": ["The free electrons' plasma energy is 5.39 eV (5.7 nearly perpendicular to the ab plane, 5.6 along b and 4.9 at 7° from a). The plasmon is given for light polarised in the direction in which the crystal conducts best. That polarisation's ε₁ first rises through zero at 2.61 eV, but with an ε₂ of 14 that is too damped to count as a plasmon. The lowest zero that is sharp, or has little loss, is the plasmon at 17.49 eV.", "Up to 8 eV, the mean ε₂ of the transitions between bands has a local peak of 8.7 at 6.5 eV. For light polarised in the direction in which the crystal conducts best, the ε₂ of the transitions between bands is already over 1 at 0.3 eV, the lowest energy that is looked at, so no onset is given. A clear window, in which it stays under 1 just above the plasmon, is looked for only where the plasmon lies under 5 eV.", "At 633 nm, depending on the polarisation, the reflectance runs from 52 to 57%, a contrast of 5 points.", "The absorption of a small sphere of it in water has no strong, clear peak between 0.5 and 5 eV, but rises to 66 μm² per μm³ by 5 eV. The sphere's plasmon needs ε₁ near −3.5 and a small ε₂.", "From 4.83 eV to 5.75 eV, ε₁ is negative for one polarisation and positive for another, and that is the widest of several such stretches. But to count as hyperbolic it has to be larger in size than ε₂ in both, and no such range is 0.05 eV wide. Within that stretch it comes nearest at 5.31 eV, where ε is −1.5 + 6.3i at 31° from c and 1.6 + 6.7i along b.", "The remaining notes are on the crystal's structure and ground state.", "The crystal lies 52 meV per atom above another structure of this formula, one from Alexandria in space group P-3m1."]}, "run_times": {"this_property": ["r²SCAN single point with independent-particle optics (6 atoms, 1,152 k-points, 576-point k-mesh for the optics, 87 bands, k·p interpolation between the k-points, spin-polarised): 65 s on 16 vCPUs (Intel Xeon)."]}}